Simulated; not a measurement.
{"formula": "PmSmTb2N4", "space_group": "P2/m", "property": "refractive index and optical absorption", "method": {"name": "r²SCAN by independent particles, moved to HSE06's gap, without excitons, local fields, phonons or spin–orbit coupling", "program": "our DFT code", "known_error": "We have no test with 4f electrons held in the core, and in our tests on 54 other crystals with direct gaps over 1.2 eV, it missed the refractive index measured below the gap by 3% on average."}, "notes": ["The onsets share the error of HSE06's gap. In our tests on six semiconductors with 4f electrons in the core, HSE06's gap was narrower than the measured one, mostly an edge of absorption, by 0.35 eV on average and by up to 0.6.", "The remaining notes are on the crystal's structure and ground state.", "Pm, Sm and Tb are calculated as trivalent, with their 4f electrons held in the core, so those moments and levels are left out. Their PAW files are pslibrary's, regenerated with an added f projector that was set by agreement with VASP.", "Sm's empty 4f level may really lie below the conduction band, and narrow the gap."], "caution": "The crystal's structure or ground state is in some doubt; see the notes after the results.", "structure": {"cell": {"a": 6.127, "b": 3.537, "c": 6.129, "beta": 109.46}, "sites": [["Pm", "1a", 0, 0, 0], ["Sm", "1e", 0.5, 0.5, 0], ["Tb", "1f", 0, 0.5, 0.5], ["Tb", "1g", 0.5, 0, 0.5], ["N", "2m", 0.2489, 0, 0.7438], ["N", "2n", 0.2533, 0.5, 0.2569]], "relaxed_in": "r²SCAN", "starting_structure": "a calculated one from the Alexandria database"}, "values": {"refractive_index_at_long_wavelengths": 3.43, "electronic_permittivity": 11.7, "refractive_index_at_589_nm": 2.78, "birefringence_at_long_wavelengths": 0.017, "birefringence_at_589_nm": 0.008, "abbe_number": null, "onset_of_direct_absorption_at_1_per_μm_eV": 0.86, "onset_above_band_gap_eV": 0.18, "onset_of_direct_absorption_at_10_per_μm_eV": 0.99, "direct_absorption_at_589_nm_per_μm": 23, "efficiency_of_an_ideal_solar_cell_0.5_μm_thick_by_direct_absorption_percent": 19.8}, "ground_state": {"method": "r²SCAN", "program": "our DFT code", "energy_above_hull_meV_per_atom": 9, "magnetic_order_without_4f_moments": "none"}, "notes_on_the_results": {"notes": ["Every transition is moved up by 0.47 eV, which makes the least direct gap 0.69 eV, as in HSE06. That is also its band gap.", "The transition across r²SCAN's least direct gap, at Γ, is weak: its Kane energy 2|p|²/m is 0.01 eV, as a mean over polarisations. That is summed over the 3 transitions within about 0.03 eV of the lowest. The first transition at that point whose mean Kane energy is 1 eV or more lies 0.24 eV higher.", "The polarisations' onsets lie close together: their spread, from where one reaches 1 per μm to where all do, is 0.01 eV.", "Up to 8 eV, the mean ε₂, smoothed by 0.1 eV, has a peak of 8.6 at 1.2 eV.", "Light of 589 nm lies above the direct gap, so the index there is the real part of a complex one, which we haven't tested and which can change fast with the wavelength. The mean index doesn't rise from 656 nm to 486, where it is 2.88 and 2.65, so it has no Abbe number.", "Sunlight (AM1.5G) offers 60.9 mA/cm² above the band gap of 0.69 eV, of which a film 500 nm thick on a mirror, with no reflection at its front, absorbs 52.5. With only the radiative loss of a perfect absorber with that gap, a film's efficiency would be 19.8%. That is as uncertain as the absorption near the edge.", "The shift exceeds the gap that it corrects, so the strength of the absorption near the edge is uncertain. The 4f electrons of Pm, Sm and Tb are held in the core, so every transition from or to them is missing, and the real crystal can absorb light below these onsets.", "The remaining notes are on the crystal's structure and ground state.", "In r²SCAN, a gap as narrow as this crystal's is often half the real one, or less."]}, "run_times": {"this_property": ["Our DFT code, HSE06 single point with band energies, 2 runs (8 atoms, 128 k-points): 1.7 min (bands at 3 k-points) and 4.4 min (bands at 5 k-points) on 16 vCPUs.", "Our DFT code, r²SCAN single point with independent-particle optics (8 atoms, 250 k-points, 79 bands, k·p interpolation between the k-points): 96 s on 4 vCPUs (Intel Xeon).", "Our DFT code, r²SCAN single point with independent-particle optics (8 atoms, 250 k-points, 1 k-point for the optics, 31 empty bands): 27 s on 4 vCPUs (Intel Xeon).", "Together these used 1.8 vCPU-hours."]}}